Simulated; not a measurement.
{"formula": "WPt2", "space_group": "Immm", "property": "phonon-limited electrical resistivity", "method": {"name": "Harmonic phonons and their coupling to the electrons by linear response in PBEsol, with spin–orbit coupling, and then the Boltzmann equation, whose result our own script scales to the converged plasma energy", "program": "dft", "known_error": "In our tests on 16 heavy metals it gave 0.6 to 1.3 times the measured resistivities, and typically 0.85 times."}, "notes": ["The mesh of phonons stands for a supercell 11 Å wide. The electrons' smearing of 0.4 eV, with which the phonons were calculated, can hide a weak charge-density wave. For the sums over the Fermi surface, the phonons and their coupling were interpolated onto a much denser mesh.", "The resistivity that is given without an axis is the inverse of the conductivity's mean over directions, the mean free path is a mean too, and the plasma energy a root mean square.", "In our tests on 19 superconductors, which were without spin–orbit coupling, λ in PBEsol missed the value inferred from experiment by a factor of 1.4 on average.", "It's in PBEsol since we don't run r²SCAN's linear response with spin–orbit coupling."], "caution": "Some of these results are doubtful; see the notes after them.", "structure": {"cell": {"a": 2.773, "b": 3.954, "c": 8.3}, "sites": [["W", "2a", 0, 0, 0], ["Pt", "4i", 0, 0, 0.3369]], "relaxed_in": "r²SCAN", "starting_structure": "a calculated one from the Materials Project"}, "values": {"resistivity_300K_microohm_cm": 16, "resistivity_by_axis_300K_microohm_cm": {"a": 8.8, "b": 20, "c": 43}, "resistivity_rise_300K_percent_per_K": 0.36, "resistivity_77K_microohm_cm": 2.7, "resistivity_of_8nm_wire_along_best_of_three_axes_300K_microohm_cm": 13, "current_weighted_mean_free_path_300K_nm": 6.2, "drude_lifetime_300K_fs": 9.4, "electronic_thermal_conductivity_by_wiedemann_franz_300K_W_per_m_K": 45, "plasma_energy_eV": 5.7, "plasma_energy_by_axis_eV": {"a": 7.9, "b": 4.8, "c": 3.5}, "root_mean_square_fermi_speed_1e6_m_per_s": 0.57, "states_of_both_spins_at_fermi_level_per_eV_per_atom": 0.58, "electron_phonon_coupling_lambda": 0.43, "transport_electron_phonon_coupling": 0.49, "phonon_energy_below_which_half_of_the_transport_coupling_lies_meV": 16, "phonon_energy_below_which_half_of_the_resistivity_at_77K_lies_meV": 15}, "ground_state": {"method": "r²SCAN", "program": "dft", "energy_above_hull_meV_per_atom": 0, "magnetic_order": "none"}, "notes_on_the_results": {"notes": ["The values aren't for the structure given, but for the one to which it relaxes again in PBEsol without spin–orbit coupling, where its volume is 1.3% smaller.", "In μΩ cm, the resistivity is 1207 times the transport coupling, λ_tr, over the square of the plasma energy in eV, times 0.97 for how fully 300 K excites the phonons, and times 0.91 for the rest: the current favours the states that scatter least, and the bands change within kT of the Fermi level. The rise with temperature and the value at 77 K are by Ziman's formula, which at 77 K lay 10 to 80% above the full Boltzmann equation in our tests.", "The wire is a square one along a, the best of three directions at right angles, whose walls scatter every electron diffusely. Wires in other directions may differ: in our two tests on cubic metals, they gave up to 7% more in NiAl, and about twice as much in ReO₃.", "The mean free path isn't scaled to the converged plasma energy, and its convergence with the mesh for the Fermi surface wasn't checked. With an eighth of the points on the mesh for the Fermi surface, the resistivity comes out within 1%, and the wire's differs by under 1%. The full mesh's density of states is within 3% of the converged one. The phonons' own mesh wasn't refined. At q = (0, 0.5, 0.5) and q = (0.5, 0, 0.5) in the reciprocal axes of the cell that is given, where a distortion would double the primitive cell, the phonons are merely interpolated, so an instability there could be missed."]}, "run_times": {"this_property": ["PBEsol single point (3 atoms, 192 k-points): 4 s on 4 vCPUs (AMD EPYC).", "PBEsol relaxation (3 atoms, 960 k-points, 6 steps): 9 s on 4 vCPUs (AMD EPYC).", "PBEsol relaxation (3 atoms, 4,608 k-points, 4 steps): 9 s on 16 vCPUs (AMD EPYC).", "PBEsol+SOC DFPT electron–phonon coupling with its ground state, Boltzmann resistivity and Eliashberg equations (3 atoms, 864 k-points, 32-point q-mesh, 16,384-point fine k- and q-mesh): 2.5 h on 60 vCPUs (Intel Xeon).", "Together these used 152 vCPU-hours."]}}